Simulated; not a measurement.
{"formula": "InBF4", "space_group": "Pmn2_1", "property": "orbital make-up of the electronic states", "method": {"name": "r²SCAN, with Löwdin's projections of the states", "program": "our DFT code", "known_error": "In our tests on 61 crystals, our DFT code and VASP agreed within 0.05 eV on a centre and 1 point on a share nine times in ten, but another choice of orbitals often changes a share by 10 to 60% of itself, and typically moves a centre by 0.1 eV, or by 0.3 for an early metal's d and 0.7 for a metal's p."}, "notes": ["Our DFT code projects the states on free atoms' orbitals, made orthogonal by Löwdin's method, and our own script averages over energy, so counts and shares are approximate.", "A shell's centre is the mean energy of the middle 80% of its filled states, over all its element's atoms, and its marks are the means around their 10% and 90% points. Its count includes its share of the bonds, so a formally empty shell has one too.", "What a shell has below the lowest energy that is counted, as in the 2s bands of N, O and F, is left out, so its count can be short.", "Energies are from the valence-band top, and states are counted down to −12 eV, or −17 for In 5s. A shell may have gaps between its marks, so its centre is a mean and needn't be a level. Weight in a distant band can pull a mark far out, and the centre too.", "The shares of the highest filled and the lowest empty state are means over any states that are degenerate with them. Those within 0.3 eV can differ, since a flatter band nearby can outweigh that state.", "The rest of the states lies in shells that aren't named, such as most elements' outer s, or in no orbital, as between the atoms.", "These states are calculated without spin–orbit coupling, which would split In 5p.", "The remaining notes are on the crystal's structure and ground state.", "The gap of a halide in r²SCAN is typically 25 to 35% too narrow, by our tests."], "caution": "The crystal's structure or ground state is in some doubt; see the notes after the results.", "structure": {"cell": {"a": 7.422, "b": 4.93, "c": 5.549}, "sites": [["In", "2a", 0, 0.2851, 0], ["B", "2a", 0, 0.7568, 0.5025], ["F", "2a", 0, 0.4744, 0.5361], ["F", "2a", 0, 0.8783, 0.7328], ["F", "4b", 0.1533, 0.8361, 0.3737]], "relaxed_in": "r²SCAN", "starting_structure": "a calculated one from the Alexandria database"}, "values": {"filled_shells": {"In 5s": {"electrons_per_atom": 1.9, "centre_eV": -0.62, "lower_mark_eV": -4.5, "upper_mark_eV": -0.1}, "In 5p": {"electrons_per_atom": 0.4, "centre_eV": -4.25, "lower_mark_eV": -7.5, "upper_mark_eV": -0.3}, "B 2p": {"electrons_per_atom": 0.8, "centre_eV": -6.77, "lower_mark_eV": -7.1, "upper_mark_eV": -5.6}, "F 2p": {"electrons_per_atom": 5.5, "centre_eV": -4.56, "lower_mark_eV": -7.4, "upper_mark_eV": -3.0}}, "shares_within_0.3_eV_of_the_valence_band_top_percent": {"In 5s": 79, "F 2p": 16, "In 5p": 3, "B 2p": 1, "the rest": 1}, "shares_within_0.3_eV_of_the_conduction_band_bottom_percent": {"In 5p": 88, "F 2p": 3, "In 5s": 1, "B 2p": 1, "the rest": 8}, "shares_of_the_highest_filled_state_percent": {"In 5s": 73, "F 2p": 22, "In 5p": 2, "B 2p": 2, "the rest": 1}, "shares_of_the_lowest_empty_state_percent": {"In 5p": 88, "F 2p": 2, "the rest": 9}}, "ground_state": {"method": "r²SCAN", "program": "our DFT code", "energy_above_hull_meV_per_atom": 16, "magnetic_order": "none"}, "notes_on_the_results": {"notes": ["The remaining notes are on the crystal's structure and ground state.", "The crystal's relaxation moved far from the starting structure.", "The crystal lies 16 meV per atom above another structure of this formula, a measured one (COD 1511123) in space group Pnma."]}, "run_times": {"this_property": ["Our DFT code, r²SCAN single point with density of states (12 atoms, 100 k-points, 880-point k-mesh for the density of states): 26 s on 16 vCPUs (AMD EPYC)."]}}